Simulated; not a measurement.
{"formula": "SrZnO2", "space_group": "P3_121", "property": "effective masses", "method": {"name": "r²SCAN without spin–orbit coupling or phonons, as the bare bands' conductivity masses, averaged over each edge's carriers at 300 K", "program": "The DFT code and BoltzTraP2 26.3.1", "known_error": "We have no test on bands as narrow as its holes', whose masses depend strongly on the functional, and whose real carriers often hop as small polarons, while in our tests the electrons' masses of 12 semiconductors were 8% off HSE06's."}, "notes": ["A carrier's mass is the harmonic mean over directions.", "The distance to the next band is the least at one k-point, among the states within 0.1 eV of the edge.", "Coordinates of k are in the reciprocal axes of the conventional cell.", "The remaining notes are on the crystal's structure and ground state.", "The gap in r²SCAN is typically 20 to 30% too narrow, by our tests."], "structure": {"cell": {"a": 5.681, "c": 6.517}, "sites": [["Sr", "3a", 0.3485, 0, "1/3"], ["Zn", "3b", 0.4061, 0, "5/6"], ["O", "6c", 0.0986, 0.6866, 0.9464]], "relaxed_in": "r²SCAN", "starting_structure": "a calculated one from the Alexandria database"}, "values": {"electron_mass_mₑ": 0.39, "electron_masses_by_direction_mₑ": {"in the ab plane": 0.4, "along c": 0.37}, "electron_density_of_states_mass_mₑ": 0.38, "effective_density_of_conduction_states_at_300_K_per_cm3": 5.9e+18, "conduction_bottom_at": "Γ", "distance_to_the_next_conduction_band_eV": 2.55, "hole_mass_mₑ": 4.8, "hole_masses_by_direction_mₑ": {"in the ab plane": 4.7, "along c": 4.9}, "hole_density_of_states_mass_mₑ": 6.0, "effective_density_of_valence_states_at_300_K_per_cm3": 3.7e+20, "valence_top_at": "near k = (0, 0, 0.1)", "distance_to_the_next_valence_band_eV": 0.0}, "ground_state": {"method": "r²SCAN", "program": "dft", "energy_above_hull_meV_per_atom": 27, "magnetic_order": "none"}, "notes_on_the_results": {"notes": ["The remaining notes are on the crystal's structure and ground state.", "The crystal lies 27 meV per atom above another structure of this formula, a measured one (COD 1540012) in space group Pnma."]}, "run_times": {"this_property": ["r²SCAN single point with band energies, 3 runs (12 atoms, 4×4×4 k-mesh): from 9 s (bands at 1 k-point) to 19 s (bands at 82 k-points) on 4 vCPUs (AMD EPYC), summing to 41 s.", "r²SCAN single point with band energies, 3 runs (12 atoms, 4×4×4 k-mesh): from 7 s (bands at 180 k-points) to 14 s (bands at 320 k-points) on 16 vCPUs (AMD EPYC), summing to 29 s.", "BoltzTraP2, band interpolation and Boltzmann transport (12 atoms, 5 bands, 297 irreducible k-points): 6 s on 4 vCPUs (AMD EPYC).", "Together these used 11 vCPU-minutes."]}}